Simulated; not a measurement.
{"formula": "YCrO4", "space_group": "I4_1/a", "property": "surface energy and band edges", "of": {"face": "(1 1 2)", "termination": "O, with 2 O at 0.56 Å beneath it as cut"}, "method": {"name": "r²SCAN+U (U = 1 eV on Cr) on a slab", "program": "dft"}, "notes": ["The cut breaks 8.5 Y–O (2.33 to 2.40 Å) and 4.3 Cr–O (1.71 Å) bonds per nm², for the two new faces together.", "In the slab, the orbitals that have a U started from the crystal's own filling. The free atoms were slightly shaken. The outer ions' other fillings weren't searched, and one may lie lower.", "The slab is bare and stoichiometric. A learned potential (PET-OMat) chose its cut and starting positions, from which r²SCAN+U relaxed it.", "The remaining notes are on the crystal's structure and ground state.", "A real form can lie above another if it is made at high pressure or temperature. DFT can also misrank two forms, as r²SCAN puts rutile above anatase, and hcp Co above bcc.", "r²SCAN+U can choose the wrong magnetic order, or give one to a crystal that really has none."], "caution": "Some of these results are doubtful; see the notes after them.", "values": {"surface_energy_J_per_m2": null, "ionisation_energy_eV": null, "electron_affinity_eV": null}, "structure": {"origin_choice": 2, "cell": {"a": 5.002, "c": 11.254}, "sites": [["Y", "4a", 0, 0.25, 0.125], ["Cr", "4b", 0, 0.25, 0.625], ["O", "16f", 0.1428, 0.0069, 0.2976]], "relaxed_in": "r²SCAN+U (U = 1 eV on Cr)", "starting_structure": "a calculated one from the Materials Project", "slab": {"atoms": 48, "thickness_A": 12.0, "surface_cell": {"a": 6.65, "b": 7.07, "gamma": 90.0}}}, "ground_state": {"method": "r²SCAN+U", "program": "dft", "energy_above_hull_meV_per_atom": 10, "magnetic_order": "antiferromagnetic", "kind_of_order_is_decided_in_this_method": false}, "notes_on_the_results": {"notes": ["The slab, or the cell that it's set against, may not have kept the crystal's state of spins and orbitals. More than 3.5 Å below the face, neighbouring atoms move 0.5 Å against each other as the slab relaxes, so it may no longer be a piece of this crystal. So its figures are unreliable, and none is given as a value.", "The remaining notes are on the crystal's structure and ground state.", "The crystal lies 10 meV per atom above another structure of this formula, a measured one (COD 1008143) in space group I4_1/amd.", "The magnetic order is undecided, since the lowest states are too close to rank with confidence.", "The gap depends on the order: in r²SCAN+U and on the same k-points, another state, with a net moment of 1.0 μB per formula unit, has a gap that is 0.28 eV narrower.", "In our tests on oxides of tetravalent or pentavalent Cr, so narrow a gap in r²SCAN with a U was typically a quarter of HSE06's. So it may be several times too narrow, though the only one that we could set against measurement was too wide."], "on_the_method": {"known_error": "None applies, since it gives no value."}}, "run_times": {"this_property": ["The learned potential PET-OMat, first guess at the structure, which DFT may not use (12 atoms): 12 s on 4 vCPUs (AMD EPYC).", "The learned potential PET-OMat, screening and relaxations of candidate slabs, 3 runs (at most 96 atoms): from 2.1 min (1 face) to 13 min (12 faces) on 16 vCPUs (AMD EPYC), summing to 20 min.", "r²SCAN+U relaxation in a fixed cell, 8 runs (spin-polarised): from 33 s (12 atoms, 6×6×6 k-mesh, 5 steps) to 11 min (72 atoms, 12 k-points, cell with vacuum, 21 steps) on 16 vCPUs (AMD EPYC), summing to 21 min.", "r²SCAN+U single point, 2 runs (12 atoms, spin-polarised): 25 s (6×6×6 k-mesh) and 67 s (240 k-points) on 4 vCPUs (AMD EPYC).", "r²SCAN+U single point, 7 runs (spin-polarised): from 20 s (24 atoms, 16 k-points, cell with vacuum) to 1.9 min (72 atoms, 15 k-points, cell with vacuum) on 16 vCPUs (AMD EPYC), summing to 6.3 min.", "r²SCAN+U single point with band energies (36 atoms, 36 k-points, bands at 38 k-points, spin-polarised, cell with vacuum): 1.9 min on 16 vCPUs (AMD EPYC).", "r²SCAN+U single point with band energies, 2 runs (12 atoms, bands at 1 k-point, spin-polarised): 15 s (4×4×4 k-mesh) and 20 s (128 k-points) on 4 vCPUs (AMD EPYC).", "HSE06 single point with band energies, 2 runs (12 atoms, 4×4×4 k-mesh, bands at 1 k-point, spin-polarised): 39 to 42 s each on 16 vCPUs (AMD EPYC).", "HSE06 single point (24 atoms, 16 k-points, spin-polarised, cell with vacuum): 30 min on 16 vCPUs (AMD EPYC).", "Together these used 22 vCPU-hours.", "These runs were for 4 cuts of its faces together."]}}